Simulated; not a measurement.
{"material": "amorphous Ge₁₃Ga₇Te₈₀", "nominal_atomic_percent": {"Ga": 7.0, "Ge": 13.0, "Te": 80.0}, "how_its_cells_were_made": "A learned potential (a NEP) cooled 6 melts of about 100 atoms (starting temperature 1200 K) at 0.7 K/ps, under 0.3 GPa, and another, PET-MAD, annealed them. VASP, in r²SCAN+rVV10 without spin, then relaxed each glass's atoms and volume at 0 K. The melts were cooled under a load, which was chosen to bring six trial glasses near their measured densities. So fast a quench leaves more disorder than a real glass has, and the composition may really crystallise or unmix.", "cell": "Number 5 of 6. One cell's values scatter about the glass's.", "atoms_in_the_cell": {"Ga": 6, "Ge": 13, "Te": 79}, "structure": {"method": "A learned potential's quench, last relaxed in r²SCAN+rVV10 by our DFT code.", "cubic_cell_side_angstrom": 15.12, "positions_angstrom": {"Ga": [[1.23, 11.79, 14.08], [4.91, 9.24, 9.72], [3.91, 14.98, 3.62], [14.06, 1.04, 6.61], [4.15, 12.86, 6.61], [12.32, 12.52, 13.77]], "Ge": [[7.33, 11.6, 6.65], [9.41, 3.54, 3.97], [4.21, 3.89, 1.51], [13.52, 12.24, 5.94], [1.73, 1.68, 9.61], [14.0, 8.53, 5.32], [1.04, 4.85, 8.26], [4.36, 1.23, 12.38], [3.95, 9.75, 13.45], [9.03, 8.24, 13.16], [9.4, 0.91, 9.28], [13.24, 8.06, 7.65], [10.58, 7.14, 5.16]], "Te": [[11.66, 2.25, 9.89], [0.33, 10.67, 5.05], [7.91, 0.37, 2.99], [0.4, 2.96, 1.7], [14.65, 7.46, 13.41], [5.9, 9.57, 0.04], [3.27, 3.47, 3.91], [5.1, 10.53, 5.76], [11.94, 8.84, 3.72], [0.18, 6.33, 4.69], [7.5, 2.37, 8.2], [10.29, 12.72, 11.98], [7.7, 10.49, 13.32], [12.17, 13.59, 9.95], [1.43, 4.03, 10.75], [7.41, 4.82, 5.15], [13.62, 10.46, 1.35], [11.13, 10.9, 0.28], [14.17, 0.62, 4.02], [13.19, 4.32, 0.95], [2.23, 13.94, 5.25], [13.84, 9.84, 9.44], [1.26, 2.41, 7.06], [7.61, 11.46, 2.66], [5.45, 6.15, 1.15], [3.54, 12.24, 12.86], [10.22, 13.86, 8.02], [8.15, 7.32, 4.3], [7.68, 6.34, 11.82], [11.48, 0.8, 0.89], [6.49, 14.07, 6.86], [5.28, 1.78, 4.72], [2.13, 4.2, 15.03], [9.41, 13.48, 1.65], [11.53, 11.02, 7.1], [8.59, 14.51, 13.36], [10.86, 1.88, 13.48], [10.64, 7.62, 7.73], [5.36, 13.28, 2.02], [1.11, 8.74, 10.42], [6.66, 7.86, 8.43], [3.0, 12.55, 9.04], [12.34, 6.42, 12.22], [5.82, 11.7, 10.03], [9.3, 7.6, 0.56], [4.13, 0.75, 9.65], [7.63, 0.9, 11.18], [1.57, 7.58, 2.59], [9.38, 11.24, 5.01], [13.57, 14.51, 14.87], [4.29, 7.51, 3.3], [9.0, 4.73, 8.11], [13.26, 3.39, 13.45], [14.5, 13.84, 7.83], [6.92, 4.33, 13.64], [8.72, 3.08, 1.47], [1.82, 9.27, 14.85], [2.85, 6.29, 6.98], [8.22, 10.54, 8.92], [11.03, 8.84, 11.6], [4.05, 7.81, 11.74], [1.63, 1.51, 13.04], [12.38, 13.66, 4.08], [3.32, 11.27, 2.04], [1.14, 12.91, 1.4], [4.54, 3.97, 12.22], [11.61, 4.87, 4.3], [5.5, 1.82, 0.59], [14.38, 11.78, 12.37], [0.39, 15.1, 11.08], [2.67, 9.76, 8.3], [11.95, 2.49, 7.09], [9.72, 1.16, 5.0], [13.62, 7.68, 0.89], [13.67, 5.53, 8.09], [4.96, 5.51, 8.62], [9.92, 4.54, 10.73], [3.15, 0.2, 1.05], [10.1, 5.08, 15.05]]}}, "density": {"method": "The volume that VASP's r²SCAN+rVV10 gave after the learned potential's quench.", "known_error": "It was about 4% under the measured density in 32 chalcogenide glasses and films.", "g_per_cm3": 5.5}, "thermal_conductivity": {"method": "Calculated by the harmonic theory of Allen and Feldman, in r²SCAN+rVV10 without spin, by our plane-wave PAW DFT code. That relaxed the cell's atoms again at its volume, to 0.003 eV/Å, and found its force constants by perturbation theory, at 420 eV and Γ. They were interpolated to 4×4×4 wavevectors. The long-ranged forces of the Born charges are left out in this cell, where the filled and empty levels at that k-point, which may be a defect's, lie within 0.5 eV, and the levels there are smeared by 0.05 eV. A mode's diffusivity sums its couplings to the others by the heat flux, and we gave that sum's delta function a Gaussian's standard deviation of 0.28 meV, which is four spacings of the lower half of the modes. The modes have Bose–Einstein statistics, and the structure is frozen at every temperature. Anharmonicity, the long free paths of sound waves, any electrons' heat and a film's interfaces are left out.", "known_error": "It usually reads low, and it failed its check on changes. For about 35 chalcogenide glasses and films at room temperature, it gave a median of about 0.75 of the measured value, and 0.6 to 1.15 for eight in ten. Most bulk selenides read about 0.7, as did Ge₂Sb₂Te₅, the best-measured film, while one laboratory's films and two Te-rich glasses mostly read high. It followed the changes among bulk Ge–Ga–Se glasses, but among like tellurides it did worse than assuming none. Other temperatures are unchecked, and many such glasses soften or crystallise below 600 K.", "cautions": ["Some of these results are doubtful; see the notes after them."], "at_300_k_w_per_m_k": 0.124, "along_x_y_and_z_at_300_k_w_per_m_k": [0.123, 0.133, 0.117], "by_temperature_w_per_m_k": {"100 K": 0.118, "150 K": 0.122, "200 K": 0.123, "250 K": 0.124, "300 K": 0.124, "400 K": 0.124, "500 K": 0.125, "600 K": 0.125}, "notes_on_the_results": {"cautions": ["In this cell, some interpolated modes away from Γ are imaginary, and are left out."]}}, "run_times": ["r²SCAN+rVV10 relaxation, perturbation theory and Allen–Feldman sums in our DFT code (98 atoms): 4,535 s on 16 vCPUs (AMD EPYC)."]}